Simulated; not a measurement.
{"formula": "Ni12Pt3Cu", "space_group": "P4/mmm", "property": "magnetocrystalline anisotropy and orbital moments", "method": {"name": "r²SCAN with spin–orbit coupling, in the projected form, by second variation, summed by tetrahedra, without the spins' canting", "program": "dft", "known_error": "On 20 ferromagnetic metals in our tests, given their measured structures and orders, it had the measured easy direction for 16 and the anisotropy constant within a factor of two for 10, but another order can reverse its sign. r²SCAN has no unique form for spins that can tilt. On 60 random magnets with small cells, in the DFT code but with smearing, older PAW data and coarser k-meshes, the spin–orbit part in its multicollinear form, which we trust less, differed from the projected form's by a median of 21%, and had the other sign for 6."}, "notes": ["The anisotropy field is 2K/M, the magnetic hardness is √(K/μ₀M²), and the bound on the energy product is for a coercivity as large as that field.", "With so heavy an element, second variation can be a third off a self-consistent result.", "The anisotropy is for 0 K, and includes the dipolar energy. We haven't tested the orbital moments against measurements.", "An element's sites are numbered as they come in the structure.", "The remaining notes are on the crystal's structure and ground state.", "r²SCAN can give a metal moments that are too large, or that the real one lacks, and can choose the wrong order."], "values": {"anisotropy_constant_MJ_per_m3": 0.4, "anisotropy_energy_meV_per_magnetic_atom": 0.038, "easy_axis": "c", "direction_is_clear_of_the_k_point_error": true, "anisotropy_field_T": 1.5, "magnetic_hardness_parameter": 1.09, "bound_on_the_energy_product_kJ_per_m3": 84, "spin_magnetisation_T": 0.65, "orbital_moments_μB": {"spins along c": {"Ni1": 0.007, "Ni2": 0.041, "Ni3": 0.013, "Ni4": 0.055, "Ni5": 0.047, "Pt1": 0.111, "Pt2": 0.115, "Cu": 0.005}, "spins along [110]": {"Ni1": 0.062, "Ni2": 0.052, "Ni3": 0.05, "Ni4": 0.032, "Ni5": 0.037, "Pt1": 0.103, "Pt2": 0.123, "Cu": 0.005}}}, "structure": {"cell": {"a": 3.605, "c": 14.273}, "sites": [["Ni", "1a", 0, 0, 0], ["Ni", "1b", 0, 0, 0.5], ["Ni", "2g", 0, 0, 0.2547], ["Ni", "4i", 0, 0.5, 0.1279], ["Ni", "4i", 0, 0.5, 0.3817], ["Pt", "1c", 0.5, 0.5, 0], ["Pt", "2h", 0.5, 0.5, 0.2552], ["Cu", "1d", 0.5, 0.5, 0.5]], "relaxed_in": "r²SCAN", "starting_structure": "a calculated one from the Alexandria database"}, "ground_state": {"method": "r²SCAN", "program": "dft", "energy_above_hull_meV_per_atom": 20, "magnetic_order": "ferromagnetic"}, "notes_on_the_results": {"notes": ["Spin–orbit coupling is added to the collinear state by second variation. In r²SCAN the spin moments within atomic spheres are Ni1 0.93, Ni2 0.71, Ni3 0.85, Ni4 0.91, Ni5 0.78, Pt1 0.33, Pt2 0.38 μB. The magnetic atoms are taken to be those of Ni1, Ni2, Ni3, Ni4 and Ni5.", "The easy axis is c. Spins at right angles to it, along [110], cost 0.0382 meV per magnetic atom more, so K = 0.396 MJ/m³, to within about 0.079 from the k-points and how they are summed.", "In meV per magnetic atom, the energy along [110] less that along c is made of +0.0249 from spin–orbit coupling in second variation with smearing, +0.0135 from removing the smearing and −0.0002 from the dipolar fields between the atoms (without a sample's shape). Half the change in each element's spin–orbit energy is Ni −0.0569, Pt +0.0641, Cu −0.0017. That splits what two elements cause together equally between them, and would add up to the first part if second order were exact. Here the shares add up to +0.0056, which is far from it, so they are at best a rough guide to which element causes the anisotropy.", "Orbital moments are means over a site's atoms, projected on orthogonalised (Löwdin) atomic orbitals, in second variation, and positive where parallel to the atom's spin.", "The dipolar part is summed over the spin density of the run without spin–orbit coupling. It leaves out each atom's field on itself, taking an atom to be all the points that lie nearest to it.", "In its projected form, r²SCAN sees the spin density only along the direction that is being tested, so a tilt of the spins away from that direction has no exchange field. Symmetry lets the spins cant when they lie along some of these directions. The projected form leaves out the energy of that canting, which can exceed the whole anisotropy, and reverse its sign.", "By the DFT code's own check, second variation's spin–orbit part may be off even in sign, through terms of higher order in the coupling or too coarse a k-mesh.", "The finest k-mesh has 5,400 points. The directions' energies are summed on it by tetrahedra, which have no smearing but converge more slowly with the k-mesh. The density, the spin and orbital moments and the elements' shares have a Gaussian smearing of 0.1 eV. The PAW data and the cutoff, of 627 eV, are the defaults of the DFT code."]}, "run_times": {"this_property": ["r²SCAN single point (16 atoms, 200 k-points, spin-polarised): 21 s on 8 vCPUs (Intel Xeon).", "NumPy and SciPy, dipolar sum over the spin density: 5 s on 8 vCPUs (Intel Xeon).", "r²SCAN single point with force-theorem magnetic anisotropy, continued from the converged state, 2 runs (16 atoms, 200 k-points, spin-polarised): 3.3 min (1,600-point k-mesh for the non-self-consistent bands) and 8.2 min (5,400-point k-mesh for the non-self-consistent bands) on 8 vCPUs (Intel Xeon).", "Together these used 96 vCPU-minutes."]}}